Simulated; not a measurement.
{"formula": "Ni2AuZn", "space_group": "P4/mmm", "property": "magnetic moments under pressure", "method": {"name": "r²SCAN, from cells of slightly less and more volume with the shape and atoms relaxed, at 0 K", "program": "dft", "known_error": "In our tests of r²SCAN on three strongly magnetic metals, the net moment's fall with pressure was within 12% of the measured one in two of them, but three times too small in YFe₂, and in 29 crystals whose d ln m/d ln V was 1 or more, another meta-GGA found no magnetic order in half, and typically differed by a factor of two in the rest."}, "notes": ["The values leave out spin–orbit coupling.", "The remaining notes are on the crystal's structure and ground state.", "r²SCAN can give a metal moments that are too large, or that the real one lacks, and can choose the wrong order."], "values": {"log_moment_slope_with_log_volume": 1.32, "hydrostatic_bulk_modulus_GPa": 178}, "structure": {"cell": {"a": 3.759, "c": 3.631}, "sites": [["Ni", "2e", 0, 0.5, 0.5], ["Au", "1a", 0, 0, 0], ["Zn", "1c", 0.5, 0.5, 0]], "relaxed_in": "r²SCAN", "starting_structure": "a calculated one from the Alexandria database"}, "ground_state": {"method": "r²SCAN", "program": "dft", "energy_above_hull_meV_per_atom": 47, "magnetic_order": "ferromagnetic"}, "notes_on_the_results": {"notes": ["With 2% less and more volume (steps of 0.02 in ln V), and the shape and atoms relaxed, in the same magnetic order, the pressure changes by +3.73 and −3.37 GPa, which is a bulk modulus of 178 GPa. Each 1% of volume changes a by 0.34% and c by 0.31%.", "The integral of the spin density's size, which is 0.25 μB per atom, changes by −2.63% when squeezed and by +2.66% when stretched, so d ln m/d ln V is 1.32. The net moment changes by −0.014 and +0.014 μB per formula unit."]}, "run_times": {"this_property": ["r²SCAN relaxation in a fixed cell, 5 runs (4 atoms, 4,050 k-points, spin-polarised, 1 step): 9 to 21 s each on 16 vCPUs, summing to 79 s."]}}